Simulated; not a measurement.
{"formula": "Ca3Hf3WN8", "space_group": "R-3m", "property": "lattice thermal conductivity", "of": {"temperature_K": 300}, "method": {"name": "harmonic phonons by finite displacements in r²SCAN", "program": "Our DFT code for the forces and phonopy 4.13 for the interpolation, with our own scripts for the force constants and sums", "known_error": "In our tests of r²SCAN, 11 of 136 crystals with a measured structure had an imaginary mode, and in 7 crystals whose lowest mode was at 20i to 73i cm⁻¹, VASP's lay within 9 cm⁻¹ of it."}, "notes": ["The values leave out spin–orbit coupling."], "caution": "Some of these results are doubtful; see the notes after them.", "values": {"conductivity_W_per_m_K": null}, "structure": {"cell": {"a": 6.41, "c": 16.836}, "sites": [["Ca", "9d", 0.5, 0, 0.5], ["Hf", "9e", 0.5, 0, 0], ["W", "3a", 0, 0, 0], ["N", "6c", 0, 0, 0.2627], ["N", "18h", 0.1557, 0.8443, 0.0663]], "relaxed_in": "r²SCAN", "starting_structure": "a calculated one from the Alexandria database"}, "ground_state": {"method": "r²SCAN", "program": "our DFT code", "energy_above_hull_meV_per_atom": 51, "magnetic_order": "none"}, "notes_on_the_results": {"notes": ["No conductivity was calculated, since the Boltzmann equation needs every phonon to be real.", "There are imaginary modes at 4 of the 4 wavevectors that were calculated. The lowest calculated mode is 143i cm⁻¹ at Γ. It has 36% of its kinetic energy on N, 31% on W and 24% on Hf, and moves the atoms mostly perpendicular to c. N moves furthest. So the crystal would distort at 0 K, unless zero-point motion prevents it. Heat can make such a structure stable, which harmonic phonons can't show.", "The remaining notes are on the crystal's structure and ground state.", "At its size, the gap in r²SCAN is typically 20 to 40% too narrow, by our tests, and can be under half the real one."]}, "run_times": {"this_property": ["Our DFT code, r²SCAN single point (15 atoms, 400 k-points): 31 s on 4 vCPUs (AMD EPYC).", "Our DFT code, r²SCAN single point, 49 runs: from 31 s (15 atoms, 400 k-points) to 1.8 min (30 atoms, 200 k-points) on 16 vCPUs (AMD EPYC), summing to 54 min.", "Our DFT code, r²SCAN DFPT permittivity and Born charges with their ground state (15 atoms, 6×6×6 k-mesh, further k-points of its own for the field's response): 80 s on 16 vCPUs (AMD EPYC).", "phonopy, phonon spectrum and thermal properties from given force constants (15 atoms): 5 s on 4 vCPUs (AMD EPYC).", "phonopy, phonon density of states from given force constants (15 atoms): 3 s on 4 vCPUs (AMD EPYC).", "Together these used 15 vCPU-hours."]}}